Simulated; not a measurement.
{"formula": "CsLi2(OH)3", "space_group": "P2_1/m", "property": "electric field gradients and quadrupole couplings", "method": {"name": "r²SCAN", "program": "dft", "known_error": "In our tests on 74 crystals, 83 quadrupole couplings of various elements lay typically 10% from the measured ones, and within 25% four times in five, though small ones can be far off."}, "notes": ["The gradients are for atoms at rest. Vzz is the tensor's principal value of largest size. A coupling is the size of eQVzz/h, for the isotope's tabulated quadrupole moment Q (Stone, IAEA, INDC(NDS)-0833, 2021). A site's number counts its element's sites in the structure's order.", "Our tests had no ²H. Where water or a CH₃, NH₃ or NH₄ group turns, a measured coupling is an average, and can be far smaller.", "The remaining notes are on the crystal's structure and ground state.", "The gap in r²SCAN is typically 20 to 30% too narrow, by our tests."], "caution": "Some of these results are doubtful; see the notes after them.", "structure": {"cell": {"a": 6.353, "b": 5.291, "c": 6.32, "beta": 106.17}, "sites": [["Cs", "2e", 0.2253, 0.25, 0.3436], ["Li", "4f", 0.3155, 0.5036, 0.8497], ["O", "2e", 0.0906, 0.25, 0.8163], ["O", "2e", 0.5705, 0.25, 0.9022], ["O", "2e", 0.712, 0.25, 0.3818], ["H", "2e", -0.0314, 0.25, 0.878], ["H", "2e", 0.6157, 0.25, 0.7692], ["H", "2e", 0.8409, 0.25, 0.5067]], "relaxed_in": "r²SCAN", "starting_structure": "a measured one from the Crystallography Open Database"}, "values": {"sites": {"Cs": {"Vzz_1e21_V_per_m2": 2.74, "asymmetry": 0.98, "isotope": "133Cs", "quadrupole_coupling_size_MHz": 0.227, "highest_NQR_line_MHz": 0.044}, "Li": {"Vzz_1e21_V_per_m2": -0.136, "asymmetry": 0.99, "isotope": "7Li", "quadrupole_coupling_size_MHz": 0.131, "highest_NQR_line_MHz": 0.076}, "O1": {"Vzz_1e21_V_per_m2": 14.3, "asymmetry": 0.01, "isotope": "17O", "quadrupole_coupling_size_MHz": 8.86, "highest_NQR_line_MHz": 2.66}, "O2": {"Vzz_1e21_V_per_m2": 14.1, "asymmetry": 0.01, "isotope": "17O", "quadrupole_coupling_size_MHz": 8.71, "highest_NQR_line_MHz": 2.61}, "O3": {"Vzz_1e21_V_per_m2": 12.9, "asymmetry": 0.05, "isotope": "17O", "quadrupole_coupling_size_MHz": 8.0, "highest_NQR_line_MHz": 2.4}, "H1": {"Vzz_1e21_V_per_m2": 4.69, "asymmetry": 0.01, "isotope": "2H", "quadrupole_coupling_size_MHz": 0.324, "highest_NQR_line_MHz": 0.244}, "H2": {"Vzz_1e21_V_per_m2": 4.62, "asymmetry": 0.01, "isotope": "2H", "quadrupole_coupling_size_MHz": 0.319, "highest_NQR_line_MHz": 0.24}, "H3": {"Vzz_1e21_V_per_m2": 4.19, "asymmetry": 0.01, "isotope": "2H", "quadrupole_coupling_size_MHz": 0.29, "highest_NQR_line_MHz": 0.218}}}, "ground_state": {"method": "r²SCAN", "program": "dft", "energy_above_hull_meV_per_atom": 0, "magnetic_order": "none"}, "notes_on_the_results": {"notes": ["Where the asymmetry is near 1, Vzz's sign and axis say little.", "The remaining notes are on the crystal's structure and ground state.", "Learned potentials relaxed some other structures of this formula and put them higher, and DFT didn't calculate them, so one may still be lower."]}, "run_times": {"this_property": ["r²SCAN single point with electric field gradients (18 atoms, 200 k-points): 5 s on 16 vCPUs (AMD EPYC)."]}}